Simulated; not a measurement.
{"material": "amorphous Al₀.₈Si₀.₂O₁.₆ on Si", "family": "amorphous insulators on silicon, germanium and other cubic channels", "design": {"channel": "Si", "host": "Al", "guest": "Si", "share": 0.2, "nitrogen": 0}, "what": "one periodic stack of amorphous Al₀.₈Si₀.₂O₁.₆ and Si(001), with two interfaces", "formula": "Al40O96Si98", "method": "A stack is periodic, with two abrupt interfaces on Si(001), and has no native oxide, interlayer, hydrogen or fixed charge. The insulator has just enough extra anions to take the electrons of the faces' cut bonds. The insulator was melted and quenched between the faces by the learned potential PET-MAD, with every mass set to 25 u, under restraints that keep the channel whole, its back bonds free of anions, the anions apart and the film unpolarised. Then r²SCAN relaxed it for up to about eight steps at one k-point, with the channel's inner planes held, and lined up the two sides by the potentials at their atoms. The insulator's edges are medians over 6 cells of the glass alone, which PET-MAD quenched and r²SCAN relaxed. They are from PBE0 with 1/ε∞ of exact exchange, in one snapshot of PET-MAD's zero-point and 300 K vibrations. The channel's edges are HSE06's at r²SCAN's lattice, with the valence edge raised as spin–orbit coupling raises r²SCAN's. The code is our DFT code, but for the channel's lattice and spin–orbit shift and the glass's ε∞, which are VASP's.", "check_against_measurements": {"summary": "This method failed its check, against internal photoemission from one group on 12 channels and photoemission from seven groups on silicon. Between channels, a change in the insulator's conduction edge over the channel's valence edge was 0.68 eV off (root mean square), where 0.5 was allowed and predicting no change gives 0.70. A change of insulator was 0.69 eV off for electrons, against 0.64, and 0.87 for holes, against 0.92. Without silica, both were about twice as far off as predicting no change. Against internal photoemission, the conduction edges of insulators other than silica lay 0.5 eV too low on silicon, on average, and 0.5 eV too high on germanium. Barriers for holes were 0.7 eV too high on average, and Al₂O₃'s and HfO₂'s on silicon 0.9 to 2.3 eV too high. Nine of the alloy channels weren't compared, SiGe among them. The channel's gap, which the barrier for electrons subtracts, is unchecked, as are the density, the permittivity and the bonds.", "properties": {}}, "caveats": ["The potential feels no long-range field, and it sets where the ions near the interface end up, and so the interface's dipole. Melting eight pairs again in r²SCAN moved their mean barriers by up to 0.7 eV, and the standard errors leave that out.", "A stack has a gap if r²SCAN gives it over 0.3 eV at its one k-point. The others are averaged in, and the mean is unsound if they are the majority.", "By our own rule, a cell is partly crystallised if its cations' strongest Bragg peak is over half a perfect crystal's. Glassy ones have 0.15 to 0.4 of it, and some lie between.", "The hybrid's gaps of these glasses can miss those of real films by about 2 eV either way. Silica's is 9.9 eV against a measured 8.9 (Afanas'ev and Stesmans, 2000)."], "why_null": "On silicon, melts by this potential put the conduction edges of Al₂O₃, AlN and ZrO₂ 0.9 to 1.7 eV below those from internal photoemission, so such melts' barriers are left null where the cations are mostly Al or mostly Zr.", "against_photoemission": "This very pair wasn't compared. In the check's Al₂O₃ on Si, the insulator's conduction edge over the channel's valence edge is 1.37 eV below the median of 4 series of measurements (whose values span 0.6 eV), and the barrier for holes is 1.87 eV above the median of 6 series of measurements (whose values span 1.0 eV). This design may miss by another amount.", "this_stack": {"electron_barrier_ev": null, "hole_barrier_ev": null, "r2scan_gap_at_one_k_point_ev": 0.722}, "mean_of_all_stacks": {"electron_barrier_ev": null, "hole_barrier_ev": null, "percent_with_a_gap": 90.0}, "partly_crystallised": false, "strongest_bragg_peak_of_the_cations": 0.265, "mean_atom_of_the_channel_faces": {"bonds_to_insulator_anions": 1.938, "bonds_to_insulator_cations": 0.0, "bonds_along_the_face": 0.0, "share_with_under_four_bonds": 0.062}, "largest_force_left_ev_angstrom": 0.08, "quench_ps": 13.8, "structure_from_learned_potential": {"lattice_angstrom": [[10.88, 0.0, 0.0], [0.0, 10.88, 0.0], [0.0, 0.0, 31.285]], "sites_fractional": [["Si", 0.01, 0.0179, 0.434], ["Si", 0.2273, 0.2165, 0.4326], ["Si", 0.0169, 0.5243, 0.4323], ["Si", 0.2233, 0.717, 0.4207], ["Si", 0.5222, 0.0281, 0.4302], ["Si", 0.7401, 0.2308, 0.4366], ["Si", 0.5382, 0.5088, 0.4423], ["Si", 0.7335, 0.7295, 0.4384], ["Si", 0.1253, 0.3734, 0.3936], ["Si", 0.3767, 0.1282, 0.3872], ["Si", 0.1195, 0.878, 0.39], ["Si", 0.3905, 0.6125, 0.3947], ["Si", 0.6345, 0.3761, 0.3929], ["Si", 0.875, 0.1263, 0.3901], ["Si", 0.6273, 0.872, 0.3938], ["Si", 0.8736, 0.63, 0.3911], ["Si", 0.0008, 0.2526, 0.348], ["Si", 0.2511, 0.9988, 0.3468], ["Si", 0.9973, 0.7501, 0.3468], ["Si", 0.2523, 0.4971, 0.3496], ["Si", 0.5039, 0.2573, 0.3476], ["Si", 0.7499, 0.9972, 0.3484], ["Si", 0.5004, 0.7503, 0.3494], ["Si", 0.7526, 0.5012, 0.348], ["Si", 0.125, 0.125, 0.3043], ["Si", 0.375, 0.375, 0.3043], ["Si", 0.125, 0.625, 0.3043], ["Si", 0.375, 0.875, 0.3043], ["Si", 0.625, 0.125, 0.3043], ["Si", 0.875, 0.375, 0.3043], ["Si", 0.625, 0.625, 0.3043], ["Si", 0.875, 0.875, 0.3043], ["Si", 0.0, 0.0, 0.2608], ["Si", 0.25, 0.25, 0.2608], ["Si", 0.0, 0.5, 0.2608], ["Si", 0.25, 0.75, 0.2608], ["Si", 0.5, 0.0, 0.2608], ["Si", 0.75, 0.25, 0.2608], ["Si", 0.5, 0.5, 0.2608], ["Si", 0.75, 0.75, 0.2608], ["Si", 0.125, 0.375, 0.2173], ["Si", 0.375, 0.125, 0.2173], ["Si", 0.125, 0.875, 0.2173], ["Si", 0.375, 0.625, 0.2173], ["Si", 0.625, 0.375, 0.2173], ["Si", 0.875, 0.125, 0.2173], ["Si", 0.625, 0.875, 0.2173], ["Si", 0.875, 0.625, 0.2173], ["Si", 0.0, 0.25, 0.1739], ["Si", 0.25, 0.0, 0.1739], ["Si", 0.0, 0.75, 0.1739], ["Si", 0.25, 0.5, 0.1739], ["Si", 0.5, 0.25, 0.1739], ["Si", 0.75, 0.0, 0.1739], ["Si", 0.5, 0.75, 0.1739], ["Si", 0.75, 0.5, 0.1739], ["Si", 0.125, 0.125, 0.1304], ["Si", 0.375, 0.375, 0.1304], ["Si", 0.125, 0.625, 0.1304], ["Si", 0.375, 0.875, 0.1304], ["Si", 0.625, 0.125, 0.1304], ["Si", 0.875, 0.375, 0.1304], ["Si", 0.625, 0.625, 0.1304], ["Si", 0.875, 0.875, 0.1304], ["Si", 0.0039, 0.0004, 0.0871], ["Si", 0.2604, 0.2398, 0.0871], ["Si", 0.0018, 0.4976, 0.0858], ["Si", 0.2505, 0.7504, 0.0848], ["Si", 0.5005, 0.9995, 0.084], ["Si", 0.7505, 0.2499, 0.0863], ["Si", 0.4944, 0.5047, 0.0864], ["Si", 0.753, 0.7456, 0.0865], ["Si", 0.1361, 0.3674, 0.0474], ["Si", 0.3772, 0.1196, 0.0358], ["Si", 0.1283, 0.879, 0.0415], ["Si", 0.3728, 0.6284, 0.0387], ["Si", 0.6213, 0.3772, 0.0452], ["Si", 0.8847, 0.1304, 0.0439], ["Si", 0.6301, 0.8721, 0.0427], ["Si", 0.8766, 0.6203, 0.0408], ["Si", 0.0338, 0.2343, 0.0006], ["Si", 0.226, 0.0143, 0.9907], ["Si", 0.9803, 0.7739, 0.001], ["Si", 0.2624, 0.4744, 0.9999], ["Si", 0.4812, 0.2822, 0.9975], ["Si", 0.7783, 0.9855, 0.0038], ["Si", 0.528, 0.7291, 0.997], ["Si", 0.7264, 0.5119, 0.9994], ["O", 0.9418, 0.1313, 0.7152], ["Al", 0.8802, 0.3997, 0.774], ["Al", 0.0823, 0.8028, 0.8329], ["O", 0.5557, 0.255, 0.9499], ["Al", 0.6074, 0.0629, 0.546], ["Al", 0.652, 0.3679, 0.9205], ["Al", 0.247, 0.4199, 0.5902], ["O", 0.4448, 0.658, 0.5618], ["O", 0.3431, 0.3433, 0.5536], ["O", 0.7204, 0.6202, 0.5833], ["O", 0.0009, 0.321, 0.9593], ["O", 0.0054, 0.689, 0.8646], ["Si", 0.7825, 0.1535, 0.626], ["O", 0.2772, 0.7131, 0.6295], ["O", 0.901, 0.8805, 0.5535], ["O", 0.6103, 0.4221, 0.5665], ["Al", 0.3886, 0.1204, 0.5019], ["O", 0.2806, 0.106, 0.87], ["Al", 0.1767, 0.5922, 0.6414], ["O", 0.5219, 0.1898, 0.525], ["O", 0.8287, 0.3278, 0.8224], ["Al", 0.5253, 0.8477, 0.9029], ["Al", 0.0014, 0.7764, 0.6933], ["Al", 0.4961, 0.3522, 0.5324], ["O", 0.026, 0.3292, 0.7536], ["O", 0.5599, 0.0013, 0.9017], ["Al", 0.772, 0.4551, 0.5893], ["Al", 0.3737, 0.9315, 0.6633], ["Al", 0.6695, 0.9999, 0.7966], ["Si", 0.2911, 0.6049, 0.8067], ["O", 0.2729, 0.8188, 0.552], ["O", 0.1274, 0.6263, 0.4442], ["O", 0.6712, 0.636, 0.7631], ["O", 0.8285, 0.2901, 0.6136], ["O", 0.879, 0.7567, 0.7305], ["O", 0.602, 0.484, 0.884], ["Al", 0.4345, 0.458, 0.6674], ["O", 0.4941, 0.819, 0.6542], ["O", 0.0734, 0.6296, 0.6866], ["O", 0.0056, 0.4844, 0.8096], ["O", 0.4252, 0.6746, 0.7884], ["O", 0.3524, 0.5468, 0.8492], ["Al", 0.4771, 0.4452, 0.8493], ["Si", 0.7776, 0.2095, 0.8454], ["O", 0.2875, 0.4615, 0.6447], ["O", 0.2217, 0.5701, 0.5709], ["O", 0.5038, 0.0395, 0.6596], ["O", 0.9247, 0.9036, 0.8926], ["O", 0.6704, 0.0976, 0.5974], ["Al", 0.9541, 0.9763, 0.7581], ["O", 0.4921, 0.7818, 0.9508], ["O", 0.0611, 0.2616, 0.5072], ["O", 0.2758, 0.9761, 0.6249], ["Si", 0.7801, 0.6474, 0.7288], ["Al", 0.9926, 0.3559, 0.603], ["Al", 0.4284, 0.0226, 0.7569], ["O", 0.3749, 0.3818, 0.983], ["O", 0.1297, 0.1049, 0.4413], ["O", 0.7782, 0.6956, 0.9167], ["O", 0.7319, 0.9168, 0.837], ["O", 0.4943, 0.9647, 0.572], ["O", 0.1955, 0.3303, 0.908], ["O", 0.999, 0.3342, 0.6737], ["Al", 0.7853, 0.6892, 0.6308], ["Al", 0.134, 0.3879, 0.7929], ["Al", 0.5401, 0.6755, 0.6721], ["O", 0.2659, 0.9572, 0.945], ["Al", 0.5814, 0.938, 0.6211], ["O", 0.1852, 0.2646, 0.823], ["O", 0.9509, 0.884, 0.8084], ["O", 0.3905, 0.8577, 0.867], ["O", 0.7465, 0.2971, 0.7479], ["Al", 0.5281, 0.5663, 0.7623], ["O", 0.7834, 0.0189, 0.7559], ["O", 0.8913, 0.055, 0.626], ["O", 0.9017, 0.4146, 0.5571], ["O", 0.1671, 0.5061, 0.9605], ["O", 0.7312, 0.0633, 0.9637], ["O", 0.1942, 0.7144, 0.8079], ["O", 0.4685, 0.5714, 0.71], ["Si", 0.871, 0.949, 0.849], ["O", 0.448, 0.9973, 0.4741], ["O", 0.9989, 0.471, 0.8951], ["O", 0.297, 0.2376, 0.4788], ["O", 0.4369, 0.3014, 0.8625], ["O", 0.8787, 0.1005, 0.846], ["O", 0.7198, 0.9982, 0.5147], ["O", 0.155, 0.9342, 0.8516], ["Al", 0.1882, 0.0299, 0.7361], ["O", 0.2761, 0.0889, 0.5406], ["Al", 0.4778, 0.798, 0.8237], ["O", 0.7018, 0.6781, 0.6833], ["O", 0.7121, 0.1605, 0.6745], ["O", 0.0762, 0.0646, 0.7795], ["Al", 0.1956, 0.2376, 0.5352], ["O", 0.8094, 0.5651, 0.8434], ["O", 0.7188, 0.851, 0.6178], ["O", 0.2475, 0.4923, 0.7767], ["O", 0.9488, 0.4784, 0.4735], ["O", 0.8629, 0.5164, 0.7287], ["O", 0.3333, 0.9551, 0.7165], ["O", 0.875, 0.8784, 0.9885], ["Al", 0.789, 0.1559, 0.7241], ["Si", 0.0454, 0.2391, 0.7103], ["Al", 0.5462, 0.1751, 0.6836], ["O", 0.5824, 0.7365, 0.8614], ["O", 0.751, 0.436, 0.9555], ["Al", 0.1844, 0.0889, 0.8224], ["O", 0.7133, 0.2332, 0.8923], ["O", 0.5264, 0.556, 0.6347], ["O", 0.7992, 0.2758, 0.4809], ["O", 0.9273, 0.7839, 0.6413], ["Al", 0.6958, 0.6253, 0.8777], ["O", 0.298, 0.0641, 0.7825], ["O", 0.4979, 0.4382, 0.4848], ["O", 0.7934, 0.7882, 0.4813], ["Al", 0.8726, 0.9059, 0.6069], ["O", 0.0255, 0.7286, 0.9546], ["O", 0.5379, 0.4224, 0.7913], ["O", 0.5343, 0.1495, 0.7424], ["O", 0.6265, 0.1324, 0.4415], ["Si", 0.8378, 0.9106, 0.5084], ["O", 0.6215, 0.6144, 0.9881], ["O", 0.9432, 0.9716, 0.4769], ["Al", 0.5653, 0.5773, 0.5805], ["Al", 0.9225, 0.756, 0.9139], ["Al", 0.9293, 0.349, 0.5053], ["Al", 0.6301, 0.1171, 0.9273], ["Si", 0.0911, 0.4081, 0.9303], ["O", 0.8336, 0.526, 0.6403], ["O", 0.6325, 0.6235, 0.4519], ["Si", 0.306, 0.6942, 0.5769], ["O", 0.1246, 0.1243, 0.9828], ["O", 0.1363, 0.2978, 0.586], ["O", 0.0647, 0.9087, 0.7196], ["Si", 0.9524, 0.5483, 0.8541], ["O", 0.1747, 0.1713, 0.7075], ["O", 0.5263, 0.9232, 0.787], ["O", 0.0558, 0.4951, 0.6238], ["Al", 0.6035, 0.2751, 0.7759], ["Al", 0.9638, 0.4989, 0.6742], ["Al", 0.2855, 0.2643, 0.8703], ["O", 0.6571, 0.1612, 0.8146], ["Al", 0.3194, 0.9596, 0.5728], ["Al", 0.276, 0.9574, 0.8896], ["O", 0.4935, 0.3183, 0.6775]]}, "structure_after_r2scan": {"lattice_angstrom": [[10.88, 0.0, 0.0], [0.0, 10.88, 0.0], [0.0, 0.0, 31.285]], "sites_fractional": [["Si", 0.009, 0.0168, 0.435], ["Si", 0.224, 0.2155, 0.4327], ["Si", 0.0144, 0.5255, 0.4326], ["Si", 0.2198, 0.7138, 0.4201], ["Si", 0.5216, 0.0281, 0.4312], ["Si", 0.738, 0.2305, 0.4362], ["Si", 0.5376, 0.5094, 0.4421], ["Si", 0.7319, 0.7291, 0.4387], ["Si", 0.1228, 0.373, 0.3944], ["Si", 0.3756, 0.1275, 0.3881], ["Si", 0.1182, 0.8779, 0.3903], ["Si", 0.3906, 0.6131, 0.3952], ["Si", 0.6334, 0.3761, 0.3933], ["Si", 0.8746, 0.125, 0.391], ["Si", 0.6261, 0.8719, 0.3947], ["Si", 0.8721, 0.6307, 0.3912], ["Si", 0.9997, 0.2513, 0.3481], ["Si", 0.2504, 0.9987, 0.347], ["Si", 0.9965, 0.7494, 0.3466], ["Si", 0.2508, 0.4963, 0.3499], ["Si", 0.5031, 0.2565, 0.3478], ["Si", 0.7495, 0.9966, 0.3487], ["Si", 0.5004, 0.7503, 0.3493], ["Si", 0.7517, 0.5008, 0.3479], ["Si", 0.125, 0.125, 0.3043], ["Si", 0.375, 0.375, 0.3043], ["Si", 0.125, 0.625, 0.3043], ["Si", 0.375, 0.875, 0.3043], ["Si", 0.625, 0.125, 0.3043], ["Si", 0.875, 0.375, 0.3043], ["Si", 0.625, 0.625, 0.3043], ["Si", 0.875, 0.875, 0.3043], ["Si", 0.0, 0.0, 0.2608], ["Si", 0.25, 0.25, 0.2608], ["Si", 0.0, 0.5, 0.2608], ["Si", 0.25, 0.75, 0.2608], ["Si", 0.5, 0.0, 0.2608], ["Si", 0.75, 0.25, 0.2608], ["Si", 0.5, 0.5, 0.2608], ["Si", 0.75, 0.75, 0.2608], ["Si", 0.125, 0.375, 0.2173], ["Si", 0.375, 0.125, 0.2173], ["Si", 0.125, 0.875, 0.2173], ["Si", 0.375, 0.625, 0.2173], ["Si", 0.625, 0.375, 0.2173], ["Si", 0.875, 0.125, 0.2173], ["Si", 0.625, 0.875, 0.2173], ["Si", 0.875, 0.625, 0.2173], ["Si", 0.0, 0.25, 0.1739], ["Si", 0.25, 0.0, 0.1739], ["Si", 0.0, 0.75, 0.1739], ["Si", 0.25, 0.5, 0.1739], ["Si", 0.5, 0.25, 0.1739], ["Si", 0.75, 0.0, 0.1739], ["Si", 0.5, 0.75, 0.1739], ["Si", 0.75, 0.5, 0.1739], ["Si", 0.125, 0.125, 0.1304], ["Si", 0.375, 0.375, 0.1304], ["Si", 0.125, 0.625, 0.1304], ["Si", 0.375, 0.875, 0.1304], ["Si", 0.625, 0.125, 0.1304], ["Si", 0.875, 0.375, 0.1304], ["Si", 0.625, 0.625, 0.1304], ["Si", 0.875, 0.875, 0.1304], ["Si", 0.0018, 0.0022, 0.0875], ["Si", 0.2589, 0.2406, 0.0875], ["Si", 0.999, 0.5, 0.0866], ["Si", 0.2481, 0.752, 0.0855], ["Si", 0.4994, 0.0001, 0.0848], ["Si", 0.7488, 0.2509, 0.0869], ["Si", 0.4927, 0.5054, 0.0871], ["Si", 0.7514, 0.7466, 0.0866], ["Si", 0.1306, 0.3678, 0.0492], ["Si", 0.3751, 0.1188, 0.0365], ["Si", 0.1248, 0.8795, 0.0421], ["Si", 0.3683, 0.6287, 0.04], ["Si", 0.6183, 0.3768, 0.0461], ["Si", 0.8806, 0.1315, 0.0443], ["Si", 0.6264, 0.8732, 0.0434], ["Si", 0.874, 0.6204, 0.0408], ["Si", 0.0301, 0.2351, 0.0024], ["Si", 0.2218, 0.0159, 0.9931], ["Si", 0.9754, 0.7763, 0.002], ["Si", 0.2563, 0.4749, 0.0024], ["Si", 0.4746, 0.2842, 0.0], ["Si", 0.773, 0.987, 0.005], ["Si", 0.5221, 0.7298, 0.9992], ["Si", 0.7208, 0.5128, 0.0009], ["O", 0.9303, 0.1287, 0.7182], ["Al", 0.8657, 0.4007, 0.7758], ["Al", 0.0694, 0.8046, 0.8345], ["O", 0.5475, 0.2572, 0.9521], ["Al", 0.6011, 0.0618, 0.546], ["Al", 0.6424, 0.3694, 0.9223], ["Al", 0.2402, 0.4174, 0.5913], ["O", 0.4304, 0.6551, 0.5636], ["O", 0.338, 0.3479, 0.5541], ["O", 0.708, 0.6223, 0.5846], ["O", 0.9957, 0.3214, 0.9609], ["O", 0.992, 0.693, 0.8665], ["Si", 0.7759, 0.1521, 0.627], ["O", 0.2654, 0.7128, 0.632], ["O", 0.895, 0.8784, 0.5546], ["O", 0.6017, 0.4223, 0.5683], ["Al", 0.3843, 0.121, 0.5021], ["O", 0.2669, 0.1077, 0.8723], ["Al", 0.163, 0.5894, 0.6404], ["O", 0.5158, 0.1909, 0.5268], ["O", 0.811, 0.3328, 0.8245], ["Al", 0.512, 0.8489, 0.9051], ["Al", 0.991, 0.7743, 0.6946], ["Al", 0.4908, 0.3533, 0.5323], ["O", 0.0106, 0.3253, 0.7583], ["O", 0.545, 0.0029, 0.9049], ["Al", 0.7621, 0.4584, 0.5893], ["Al", 0.365, 0.935, 0.6643], ["Al", 0.6564, 0.0015, 0.7984], ["Si", 0.2791, 0.606, 0.8086], ["O", 0.2612, 0.8202, 0.5548], ["O", 0.1264, 0.6257, 0.4455], ["O", 0.6589, 0.6386, 0.7646], ["O", 0.8267, 0.2864, 0.6138], ["O", 0.8682, 0.7553, 0.7317], ["O", 0.5894, 0.4861, 0.8863], ["Al", 0.4235, 0.4596, 0.6689], ["O", 0.4842, 0.8211, 0.6554], ["O", 0.0601, 0.6262, 0.6865], ["O", 0.9925, 0.4858, 0.8128], ["O", 0.4127, 0.676, 0.7901], ["O", 0.3412, 0.5485, 0.8511], ["Al", 0.4655, 0.4468, 0.8512], ["Si", 0.7633, 0.212, 0.8467], ["O", 0.277, 0.4595, 0.6458], ["O", 0.207, 0.5708, 0.5751], ["O", 0.4965, 0.0412, 0.6608], ["O", 0.9114, 0.909, 0.8946], ["O", 0.663, 0.0969, 0.5985], ["Al", 0.942, 0.9763, 0.7593], ["O", 0.4826, 0.7801, 0.9529], ["O", 0.0556, 0.2699, 0.5078], ["O", 0.2693, 0.9809, 0.6256], ["Si", 0.7678, 0.6472, 0.7301], ["Al", 0.9838, 0.3543, 0.5993], ["Al", 0.4166, 0.0236, 0.7581], ["O", 0.3683, 0.383, 0.985], ["O", 0.1291, 0.103, 0.4444], ["O", 0.7662, 0.7013, 0.9189], ["O", 0.7182, 0.9208, 0.8394], ["O", 0.4865, 0.9657, 0.5729], ["O", 0.1864, 0.3384, 0.9078], ["O", 0.9857, 0.3345, 0.679], ["Al", 0.7737, 0.6892, 0.6321], ["Al", 0.1194, 0.3889, 0.7958], ["Al", 0.5277, 0.677, 0.6733], ["O", 0.2587, 0.9574, 0.9471], ["Al", 0.5733, 0.9402, 0.6218], ["O", 0.1734, 0.2637, 0.8244], ["O", 0.9371, 0.8851, 0.8102], ["O", 0.3784, 0.8592, 0.8688], ["O", 0.7343, 0.2963, 0.7496], ["Al", 0.5159, 0.5686, 0.7637], ["O", 0.7703, 0.0186, 0.7577], ["O", 0.8822, 0.0513, 0.6286], ["O", 0.8896, 0.4168, 0.5565], ["O", 0.1604, 0.5076, 0.9632], ["O", 0.7223, 0.0649, 0.9651], ["O", 0.1819, 0.7152, 0.8103], ["O", 0.4567, 0.5733, 0.7115], ["Si", 0.858, 0.9523, 0.8505], ["O", 0.448, 0.9978, 0.4758], ["O", 0.9878, 0.4774, 0.8985], ["O", 0.2922, 0.2396, 0.4798], ["O", 0.426, 0.3018, 0.8631], ["O", 0.8654, 0.104, 0.847], ["O", 0.7168, 0.9974, 0.5165], ["O", 0.1428, 0.9347, 0.8538], ["Al", 0.1763, 0.0284, 0.7382], ["O", 0.2711, 0.0912, 0.5411], ["Al", 0.4651, 0.7995, 0.8256], ["O", 0.6897, 0.6781, 0.6845], ["O", 0.7039, 0.1635, 0.6754], ["O", 0.0648, 0.0615, 0.7816], ["Al", 0.1918, 0.2405, 0.5339], ["O", 0.7968, 0.5678, 0.8466], ["O", 0.709, 0.8513, 0.6193], ["O", 0.2336, 0.4924, 0.7793], ["O", 0.9439, 0.4863, 0.4745], ["O", 0.8487, 0.5159, 0.7307], ["O", 0.3221, 0.9572, 0.7175], ["O", 0.87, 0.8805, 0.9889], ["Al", 0.7771, 0.1556, 0.7256], ["Si", 0.0327, 0.2387, 0.7143], ["Al", 0.5375, 0.1774, 0.6845], ["O", 0.5695, 0.7376, 0.8634], ["O", 0.7434, 0.4386, 0.9563], ["Al", 0.1726, 0.0885, 0.8242], ["O", 0.7012, 0.2342, 0.8939], ["O", 0.515, 0.5573, 0.6361], ["O", 0.7955, 0.2771, 0.4808], ["O", 0.9153, 0.7822, 0.6429], ["Al", 0.6831, 0.6279, 0.8805], ["O", 0.2865, 0.0609, 0.7846], ["O", 0.4968, 0.44, 0.4853], ["O", 0.7913, 0.7882, 0.4818], ["Al", 0.8636, 0.904, 0.6077], ["O", 0.0184, 0.7318, 0.9552], ["O", 0.5261, 0.4246, 0.7927], ["O", 0.5228, 0.1501, 0.7437], ["O", 0.6241, 0.1331, 0.4438], ["Si", 0.8349, 0.9102, 0.5089], ["O", 0.6173, 0.6167, 0.9901], ["O", 0.9414, 0.9734, 0.4786], ["Al", 0.5538, 0.5773, 0.5817], ["Al", 0.9105, 0.7619, 0.9161], ["Al", 0.9221, 0.3542, 0.504], ["Al", 0.6191, 0.1184, 0.9294], ["Si", 0.0832, 0.4123, 0.9322], ["O", 0.8207, 0.5252, 0.6411], ["O", 0.6324, 0.6229, 0.4537], ["Si", 0.2937, 0.6954, 0.5794], ["O", 0.1221, 0.1272, 0.9843], ["O", 0.1306, 0.296, 0.5859], ["O", 0.0534, 0.9068, 0.7214], ["Si", 0.9401, 0.5516, 0.857], ["O", 0.1626, 0.1724, 0.7112], ["O", 0.5138, 0.9243, 0.7887], ["O", 0.0429, 0.4873, 0.6248], ["Al", 0.5909, 0.277, 0.7773], ["Al", 0.9516, 0.495, 0.6744], ["Al", 0.2744, 0.2655, 0.8712], ["O", 0.6434, 0.1626, 0.8162], ["Al", 0.3118, 0.9623, 0.5735], ["Al", 0.2641, 0.9589, 0.8917], ["O", 0.4859, 0.3217, 0.6804]]}, "definitions": "The barrier for holes is the channel's valence edge less the insulator's, and that for electrons is the insulator's conduction edge less the channel's. By our own rule, the glass's valence edge passes over one filled level for every 20 anions, which in oxides usually puts it 0.2 to 0.7 eV under the highest, and with nitrogen can put it further. Its conduction edge passes over up to as many empty levels that are spread over fewer than ten atoms.", "run_times": ["r²SCAN and HSE06 on the channel's crystal in our DFT code (8 atoms): 26 s on 16 vCPUs (Intel Xeon).", "melt, quench and vibrations of the glass with PET-MAD, 6 runs (117 atoms): 1,820 to 1,961 s each on 4 vCPUs (AMD EPYC).", "r²SCAN relaxation of the glass in our DFT code, 6 runs (117 atoms): 81 to 266 s each on 16 vCPUs (AMD EPYC).", "levels of the glass in our DFT code, once with HSE06 and twice with dielectric-dependent PBE0, 6 runs (117 atoms): 115 to 319 s each on 16 vCPUs (AMD EPYC).", "melt and quench of the insulator on the channel with PET-MAD, 10 runs (234 atoms): 831 to 1,575 s each on 16 vCPUs (AMD EPYC, Intel Xeon).", "r²SCAN relaxation of the stack in our DFT code, 10 runs (234 atoms): 92 to 159 s each on 16 vCPUs (AMD EPYC, Intel Xeon)."]}